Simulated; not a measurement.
{"material": "amorphous As₂₆Se₇₄", "family": "selector and phase-change alloys", "design": {"base": "Se", "second": "As", "second_percent": 26, "third": null, "third_percent": 0, "fourth": null, "fourth_percent": 0}, "nominal_atomic_percent": {"As": 26.0, "Se": 74.0}, "method": "One cell of this glass, which learned potentials quenched from the melt and DFT then relaxed. One cell's values scatter about the glass's. The melts were cooled under a load, which was chosen to bring six trial glasses near their measured densities. So fast a quench leaves more disorder than a real glass has, and the composition may really crystallise or unmix. VASP then calculated the cells in r²SCAN+rVV10 at one k-point, without spin. A cell counts as relaxed if no force is over 0.15 eV/Å. A learned potential proposes how the ions follow a strain or a field, and directions in which it slides are pinned. That can leave one cell's modulus a fifth too high. The moduli are Voigt's averages, an upper bound. Neighbours are counted within 0.4 Å of the sum of their covalent radii but not across four-membered rings, and their means are over the atoms. The mean bond length averages each kind of bond's median. The formation energy is from the elements' crystals and molecules, whose runs had their own cutoff and k-meshes, with no correction. The electrons' responses are plain r²SCAN's. The spectrum is of independent electrons on a finer mesh, with the empty bands raised by HSE06's shift. Tauc's line is fitted where α is 100,000 to 400,000 per cm. The index is at 1550 nm, from that spectrum alone. The index leaves out the defects' absorption, below the Tauc gap or under 0.25 eV in r²SCAN. A nearly gapless cell's index can be a fifth from the others'.", "check_against_measurements": {"summary": "Against measurements on chalcogenide films and glasses, this method's mean error, and its root-mean-square error in a change, were: density 3% low and 4% (32 cases, and 1 with no value); Young's modulus 14% low and 20% (32 cases); index 7% high and 11% (18 cases); dielectric constant κ 4% high and 24% (8 cases, and 2 with no value); Tauc gap 22% low and 29% (27 cases). Over amorphous materials of all sorts, they were 1% high and 2% for 50 bond lengths, and 1% high and 13% for 53 coordination numbers. Between like materials the Tauc gap did no better than predicting no change. There were too few cases to judge dielectric constant κ. No formation energy or thermal conductivity was compared.", "properties": {"density": {"bar": "met", "least_change_taken_as_resolved": "10%"}, "Young's modulus": {"bar": "missed, with an error in a change of 20%, against a bar of 13% and 44% for predicting no change", "least_change_taken_as_resolved": "22%"}, "refractive index": {"bar": "missed, with an error in a change of 11%, against a bar of 3.5% and 22% for predicting no change", "least_change_taken_as_resolved": "13%"}, "mean bond length": {"bar": "missed, with an error in a change of 2.7% among films, against a bar of 2% and 22% for predicting no change", "least_change_taken_as_resolved": "4%"}, "mean coordination number": {"bar": "missed, with an error in a change of 13% (15% among films), against a bar of 10% and 69% for predicting no change", "least_change_taken_as_resolved": "17%"}}, "failed": {"Tauc gap, between like materials": "an error in a change of 29%, against a bar of 9% and 24% for predicting no change"}}, "atoms_in_the_cell": {"As": 26, "Se": 74}, "density_g_per_cm3": 4.41, "youngs_modulus_gpa": 12.699, "mean_coordination": 2.26, "mean_bond_length_angstrom": 2.407, "formation_energy_ev_per_atom": 0.007, "static_dielectric_constant": 9.785, "refractive_index": 2.773, "tauc_gap_ev": 1.566, "bulk_modulus_gpa": 11.818, "shear_modulus_gpa": 4.807, "electronic_dielectric_constant": 7.496, "hse06_gap_between_levels_at_gamma_ev": 1.831, "failures": [], "structure_from_the_learned_potential": {"cubic_cell_side_angstrom": 14.306, "positions_angstrom": {"As": [[9.796, 10.586, 5.695], [8.655, 4.085, 7.205], [13.36, 6.799, 4.942], [3.711, 5.042, 5.622], [7.94, 13.421, 4.962], [9.269, 9.937, 8.901], [10.536, 3.033, 3.993], [1.959, 12.923, 6.036], [13.488, 9.087, 7.975], [8.427, 8.675, 0.052], [1.941, 2.655, 3.954], [10.33, 13.359, 12.504], [5.058, 9.08, 13.467], [0.265, 5.736, 14.205], [11.252, 10.365, 14.298], [13.143, 1.189, 5.391], [10.123, 5.827, 12.284], [10.14, 12.471, 2.465], [6.554, 6.975, 8.58], [6.141, 2.204, 7.571], [11.282, 6.926, 1.127], [2.576, 13.276, 2.718], [10.667, 2.572, 0.128], [2.926, 6.114, 9.041], [10.274, 1.399, 10.158], [6.025, 10.414, 7.55]], "Se": [[6.48, 14.156, 7.901], [2.04, 7.057, 0.92], [4.541, 1.657, 0.087], [8.753, 14.075, 1.323], [13.249, 5.82, 1.929], [1.771, 9.799, 12.658], [8.983, 8.627, 6.902], [10.717, 0.749, 7.841], [6.973, 12.088, 13.641], [4.41, 4.754, 1.989], [14.132, 4.349, 9.461], [1.084, 1.753, 6.031], [13.888, 0.146, 8.672], [1.796, 12.691, 11.066], [8.999, 13.673, 10.472], [13.199, 11.39, 0.997], [7.76, 11.092, 4.428], [3.956, 6.116, 0.012], [7.726, 2.388, 5.733], [7.592, 6.915, 1.519], [9.518, 3.746, 1.873], [10.368, 5.428, 4.372], [6.983, 10.179, 9.714], [12.574, 6.174, 9.564], [8.742, 2.407, 12.986], [12.087, 0.385, 11.56], [4.663, 2.409, 12.188], [5.927, 3.222, 1.173], [10.413, 5.324, 9.905], [11.861, 2.634, 6.945], [12.994, 12.362, 9.033], [0.084, 8.904, 11.374], [4.233, 2.817, 4.782], [0.003, 2.288, 13.244], [12.061, 13.428, 1.348], [0.581, 7.814, 6.486], [1.362, 3.648, 0.367], [5.035, 5.884, 10.204], [6.783, 7.756, 3.526], [7.741, 3.072, 9.213], [13.167, 11.262, 6.9], [6.325, 0.891, 11.466], [12.413, 8.346, 13.785], [1.612, 5.004, 4.341], [12.81, 9.009, 4.07], [8.087, 4.663, 12.74], [1.901, 14.288, 9.335], [11.759, 4.271, 13.109], [7.071, 8.161, 12.453], [2.615, 10.641, 6.76], [11.545, 6.024, 6.335], [4.432, 8.057, 3.266], [3.936, 13.531, 4.721], [12.888, 2.644, 3.459], [3.471, 8.282, 11.828], [1.622, 4.969, 10.803], [7.233, 10.551, 1.067], [10.312, 13.683, 4.553], [11.205, 11.156, 12.008], [4.054, 10.276, 3.755], [5.041, 11.276, 12.452], [7.022, 0.055, 2.933], [9.439, 11.977, 7.63], [5.15, 13.939, 9.831], [0.446, 0.182, 14.138], [5.019, 8.194, 7.227], [3.655, 11.406, 1.666], [10.832, 8.604, 2.899], [6.794, 5.523, 6.67], [1.113, 9.567, 9.28], [3.069, 4.104, 7.726], [4.011, 11.371, 8.503], [0.761, 12.319, 4.032], [2.401, 13.659, 13.136]]}}, "structure_relaxed_by_dft": {"cubic_cell_side_angstrom": 14.315, "positions_angstrom": {"As": [[9.689, 10.479, 5.754], [8.563, 4.088, 7.215], [13.282, 6.814, 4.98], [3.611, 5.124, 5.698], [7.892, 13.395, 5.036], [9.193, 9.829, 9.079], [10.552, 2.962, 3.959], [2.107, 12.995, 5.984], [13.504, 9.241, 7.866], [8.454, 8.705, 0.076], [2.018, 2.744, 3.846], [10.511, 13.414, 12.51], [5.048, 9.069, 13.501], [0.303, 5.728, 14.173], [11.373, 10.421, 14.238], [13.173, 1.135, 5.31], [10.008, 5.876, 12.273], [10.153, 12.442, 2.52], [6.468, 6.945, 8.581], [6.055, 2.146, 7.669], [11.345, 6.956, 1.107], [2.698, 13.241, 2.598], [10.701, 2.631, 0.091], [2.838, 6.146, 9.12], [10.323, 1.408, 10.056], [5.983, 10.418, 7.627]], "Se": [[6.472, 14.119, 7.988], [2.156, 7.018, 0.799], [4.527, 1.56, 0.174], [8.884, 14.197, 1.473], [13.354, 5.93, 1.929], [1.749, 9.859, 12.621], [8.964, 8.539, 7.054], [10.632, 0.75, 7.709], [7.076, 12.063, 13.687], [4.482, 4.747, 1.895], [13.996, 4.434, 9.59], [1.126, 1.748, 5.869], [14.054, 0.262, 8.584], [1.812, 12.711, 11.057], [9.049, 13.71, 10.553], [13.255, 11.351, 1.142], [7.641, 11.053, 4.527], [4.046, 6.058, 14.179], [7.616, 2.332, 5.812], [7.758, 6.943, 1.646], [9.545, 3.776, 1.84], [10.416, 5.38, 4.363], [6.896, 10.117, 9.807], [12.465, 6.307, 9.656], [8.807, 2.427, 12.928], [12.174, 0.447, 11.417], [4.632, 2.351, 12.286], [5.962, 3.116, 1.218], [10.356, 5.323, 9.903], [11.831, 2.588, 6.812], [12.976, 12.547, 8.814], [0.12, 8.914, 11.287], [4.239, 2.947, 4.819], [14.293, 2.287, 13.177], [12.147, 13.395, 1.541], [0.556, 7.844, 6.458], [1.345, 3.623, 0.327], [4.983, 5.882, 10.232], [6.87, 7.825, 3.592], [7.724, 3.081, 9.246], [13.238, 11.415, 6.735], [6.321, 0.897, 11.512], [12.477, 8.364, 13.756], [1.612, 5.07, 4.268], [12.762, 9.03, 4.075], [8.042, 4.659, 12.889], [2.003, 14.307, 9.325], [11.728, 4.406, 13.121], [7.051, 8.084, 12.529], [2.664, 10.7, 6.711], [11.475, 5.994, 6.389], [4.501, 7.93, 3.227], [4.048, 13.572, 4.588], [12.865, 2.555, 3.349], [3.506, 8.39, 11.771], [1.531, 4.972, 10.875], [7.246, 10.536, 1.132], [10.261, 13.557, 4.708], [11.569, 11.305, 12.0], [3.868, 10.078, 3.719], [5.093, 11.323, 12.559], [6.999, 14.193, 2.892], [9.497, 11.83, 7.754], [5.151, 13.854, 9.918], [0.357, 0.186, 14.093], [4.944, 8.208, 7.259], [3.63, 11.273, 1.623], [10.793, 8.573, 2.909], [6.653, 5.474, 6.656], [1.101, 9.734, 9.209], [2.851, 4.168, 7.765], [3.98, 11.387, 8.552], [0.875, 12.385, 4.003], [2.349, 13.681, 13.146]]}}, "run_times": ["melt and quench on a learned NEP in LAMMPS, and an anneal on PET-MAD-S 1.6, 6 runs (100 atoms): 706 to 1,619 s each on 4 vCPUs (AMD EPYC, Intel Xeon).", "r²SCAN+rVV10 relaxation in VASP, 6 runs (100 atoms): 353 to 1,552 s each on 16 vCPUs (AMD EPYC, Intel Xeon).", "r²SCAN response to a field in VASP, with no result: 131 s on 16 vCPUs (AMD EPYC).", "r²SCAN+rVV10 elastic constants in VASP, 6 runs (100 atoms): 645 to 2,180 s each on 16 vCPUs (AMD EPYC, Intel Xeon).", "HSE06 levels in VASP, 4 runs (100 atoms): 149 to 253 s each on 16 vCPUs (AMD EPYC).", "r²SCAN optical spectrum in VASP, 4 runs (100 atoms): 424 to 625 s each on 16 vCPUs (AMD EPYC, Intel Xeon).", "r²SCAN response to a field in VASP, 3 runs (100 atoms): 1,269 to 2,704 s each on 16 vCPUs (AMD EPYC, Intel Xeon).", "r²SCAN+rVV10 force constants in VASP, 3 runs (100 atoms): 632 to 756 s each on 16 vCPUs (AMD EPYC)."]}